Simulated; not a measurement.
{"formula": "In2Sn2Te5", "space_group": "C2/m", "property": "orbital make-up of the electronic states", "method": {"name": "r²SCAN+rVV10, with Löwdin's projections of the states", "program": "our DFT code", "known_error": "In our tests on 61 crystals, our DFT code and VASP agreed within 0.05 eV on a centre and 1 point on a share nine times in ten, but another choice of orbitals often changes a share by 10 to 60% of itself, and typically moves a centre by 0.1 eV, or by 0.3 for an early metal's d and 0.7 for a metal's p."}, "notes": ["Our DFT code projects the states on free atoms' orbitals, made orthogonal by Löwdin's method, and our own script averages over energy, so counts and shares are approximate.", "A shell's centre is the mean energy of the middle 80% of its filled states, over all its element's atoms, and its marks are the means around their 10% and 90% points. Its count includes its share of the bonds, so a formally empty shell has one too.", "Energies are from the valence-band top, and states are counted down to −17 eV. A shell may have gaps between its marks, so its centre is a mean and needn't be a level. Weight in a distant band can pull a mark far out, and the centre too.", "The shares of the highest filled and the lowest empty state are means over any states that are degenerate with them. Those within 0.3 eV can differ, since a flatter band nearby can outweigh that state.", "The rest of the states lies in shells that aren't named, such as most elements' outer s, or in no orbital, as between the atoms.", "These states are calculated without spin–orbit coupling, which would split In 5p, Sn 5p and Te 5p."], "caution": "The crystal's structure or ground state is in some doubt; see the notes after the results.", "values": {"filled_shells": {"In 5s": {"electrons_per_atom": 1.2, "centre_eV": -6.48, "lower_mark_eV": -11.5, "upper_mark_eV": -3.6}, "In 5p": {"electrons_per_atom": 1.7, "centre_eV": null, "lower_mark_eV": null, "upper_mark_eV": -2.0}, "Sn 5s": {"electrons_per_atom": 1.8, "centre_eV": -6.22, "lower_mark_eV": -9.6, "upper_mark_eV": -0.8}, "Sn 5p": {"electrons_per_atom": 2.0, "centre_eV": null, "lower_mark_eV": null, "upper_mark_eV": -1.4}, "Te 5s": {"electrons_per_atom": 1.7, "centre_eV": -11.45, "lower_mark_eV": -12.4, "upper_mark_eV": -7.6}, "Te 5p": {"electrons_per_atom": 4.3, "centre_eV": -2.88, "lower_mark_eV": -5.9, "upper_mark_eV": -1.1}}, "shares_within_0.3_eV_of_the_valence_band_top_percent": {"Te 5p": 62, "Sn 5s": 21, "Sn 5p": 8, "In 5p": 3, "In 5s": 2, "Te 5s": 2, "the rest": 2}, "shares_within_0.3_eV_of_the_conduction_band_bottom_percent": {"Te 5p": 38, "In 5s": 28, "Sn 5p": 14, "In 5p": 7, "Te 5s": 5, "Sn 5s": 3, "the rest": 4}, "shares_of_the_highest_filled_state_percent": {"Te 5p": 49, "Sn 5s": 24, "Sn 5p": 10, "In 5p": 6, "Te 5s": 6, "In 5s": 3, "the rest": 2}, "shares_of_the_lowest_empty_state_percent": {"Te 5p": 28, "In 5s": 27, "Sn 5p": 24, "Te 5s": 12, "In 5p": 5, "the rest": 3}}, "structure": {"cell": {"a": 15.241, "b": 4.433, "c": 11.533, "beta": 123.96}, "sites": [["In", "4i", 0.217, 0, 0.6023], ["Sn", "4i", 0.4007, 0, 0.0739], ["Te", "2a", 0, 0, 0], ["Te", "4i", 0.1829, 0, 0.812], ["Te", "4i", 0.3965, 0, 0.5833]], "relaxed_in": "r²SCAN+rVV10", "starting_structure": "a calculated one from the Alexandria database"}, "ground_state": {"method": "r²SCAN+rVV10", "program": "our DFT code", "energy_above_hull_meV_per_atom": 98, "magnetic_order": "none"}, "notes_on_the_results": {"notes": ["Part of In 5p lies far down, among the s bands, which pull its lower mark down to −11.9 eV, and can pull its centre too, which comes out at −5.19 eV, so neither is given as a value.", "Part of Sn 5p lies far down, among the s bands, which pull its lower mark down to −10.8 eV, and can pull its centre too, which comes out at −3.95 eV, so neither is given as a value.", "The remaining notes are on the crystal's structure and ground state.", "In r²SCAN+rVV10, a gap as narrow as this crystal's is often half the real one, or less."]}, "run_times": {"this_property": ["Our DFT code, r²SCAN+rVV10 single point with density of states (9 atoms, 7×7×7 k-mesh, 14×14×14 k-mesh for the density of states): 1.7 min on 16 vCPUs (AMD EPYC)."]}}